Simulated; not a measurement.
{"formula": "BaLa2In2Se7", "space_group": "Pbam", "property": "relaxed structure and ground state", "method": {"name": "r²SCAN+D3", "program": "dft", "in_general": "The crystal is relaxed with density functional theory in a plane-wave PAW code, using r²SCAN+D3, with spin. That is r²SCAN, a meta-GGA functional, with the D3(BJ) correction for dispersion forces. DFT starts from a learned potential's guess (PET-MAD or PET-OMat) where that lies near the starting structure, and from the starting structure too where the guess goes far. A few collinear magnetic orders are tried wherever a moment survives, and the relaxation keeps the starting symmetry unless such an order lowers it. All this is at 0 K, for perfectly ordered crystals, without zero-point energy, spin–orbit coupling or a Hubbard U. D3 adds an attraction between pairs of atoms, whose strength goes by their elements and their numbers of neighbours. It is used with Becke–Johnson damping and without its three-body term. D4 has one, but its pair terms differ too, since they depend on charges and have other fitted numbers. In the binding between layers, chains or molecules, that difference outweighed the triples in about half of 38 crystals that we compared. For some elements the pairs' strength can change abruptly with the number of neighbours, which put steps of up to 75 meV per atom in the energies of their measured crystals as we scaled the cells. Such steps turned up with Cr, Mn, Fe, Co, Ni, Ge, Mo, Tc, Ru, Pd, In, Sn, W, Re, Tl and Pb, though seldom with some of them."}, "notes": ["The dispersion term of r²SCAN+D3 can change abruptly with an atom's number of neighbours. As we scaled measured crystals' cells, this put steps of up to 5 meV per atom in the energies of some with In. We didn't check this crystal or its elements' references for such a step. One could make its cell and energy wrong."], "values": {"volume_Å3_per_atom": 27.54, "density_g_per_cm3": 6.02, "formation_energy_eV_per_atom": -1.733, "band_gap_eV": 1.2, "least_direct_gap_eV": 1.2, "magnetic_order": "none"}, "structure": {"cell": {"a": 12.134, "b": 12.959, "c": 4.203}, "sites": [["Ba", "2a", 0, 0, 0], ["La", "4g", 0.1184, 0.3565, 0], ["In", "4h", 0.2131, 0.6205, 0.5], ["Se", "2d", 0, 0.5, 0.5], ["Se", "4g", 0.141, 0.7168, 0], ["Se", "4h", 0.0802, 0.1938, 0.5], ["Se", "4h", 0.2111, 0.9345, 0.5]], "relaxed_in": "r²SCAN+D3", "starting_structure": "a calculated one from the Open Quantum Materials Database", "before_relaxation": {"space_group": "Pbam", "cell": {"a": 12.231, "b": 13.044, "c": 4.237}, "sites": [["Ba", "2a", 0, 0, 0], ["La", "4g", 0.117, 0.3579, 0], ["In", "4h", 0.215, 0.6214, 0.5], ["Se", "2d", 0, 0.5, 0.5], ["Se", "4g", 0.1415, 0.7184, 0], ["Se", "4h", 0.0779, 0.1959, 0.5], ["Se", "4h", 0.2113, 0.9338, 0.5]]}}, "notes_on_the_results": {"notes": ["Relaxed BaLa₂In₂Se₇: space group Pbam, 24 atoms in the primitive cell, 27.54 Å³ per atom, 6.02 g/cm³", "Neighbours: Ba has 10 Se (8 at 3.42 and 2 at 4.05 Å). La has 8 Se at 3.01 to 3.44 Å. In has 5 Se (4 at 2.58 to 2.68 and 1 at 3.02 Å). Se1 has 2 In at 3.02 Å and 4 La at 3.15 Å. Se2 has 2 In at 2.60 Å (108° apart), 2 La at 3.29 and 3.44 Å and 1 Ba at 4.05 Å. Se3 and Se4 have 1 In at 2.58 to 2.68 Å, 2 La at 3.01 to 3.12 Å and 2 Ba at 3.42 Å.", "Formation energy: −1.733 eV per atom, from bcc Ba (space group Im-3m), double hcp La (space group P6_3/mmc), fcc In (space group Fm-3m, not its usual form) and trigonal Se (space group P3_121).", "Magnetism: no moments survive from a start with parallel spins.", "Band gap (r²SCAN+D3): 1.20 eV, direct, at Γ."]}, "run_times": {"this_calculation": ["The learned potential PET-MAD, first guess at the structure, which DFT may not use (24 atoms): 11 s on 4 vCPUs (AMD EPYC).", "r²SCAN+D3 single point (24 atoms, 20 k-points, spin-polarised): 80 s on 4 vCPUs (Intel Xeon).", "r²SCAN+D3 single point (24 atoms, 81 k-points): 13 s on 16 vCPUs (AMD EPYC).", "r²SCAN+D3 relaxation (24 atoms, 20 k-points, 6 steps): 24 s on 16 vCPUs (AMD EPYC).", "r²SCAN+D3 single point with band energies (24 atoms, 20 k-points, bands at 54 k-points): 22 s on 16 vCPUs (AMD EPYC).", "r²SCAN+D3 single point with band energies (24 atoms, 20 k-points, bands at 4 k-points): 42 s on 4 vCPUs (Intel Xeon).", "s-dftd3, D3 dispersion energies at several volumes (24 atoms): 1 s on 4 vCPUs (AMD EPYC).", "Together these used 25 vCPU-minutes."]}}